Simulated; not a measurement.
{"formula": "Hf7ZrO16", "space_group": "P-1", "property": "point defect", "of": {"defect": "Zr on Hf's site", "site": ["Hf", "2i", 0.3331, 0.091, 0.9659]}, "method": {"name": "HSE06 supercell at one k-point, with the atoms held where r²SCAN left them after a search in PBEsol, and corrected for its size", "program": "VASP 6.6.1, with our DFT code for the band gap and the permittivities, and pydefect 0.10.1 for the correction", "known_error": "This sort of defect wasn't checked systematically, but donors' levels deeper than 0.1 eV were 0.3 eV from measured ones on average, and anion vacancies' 0.5 eV."}, "notes": ["An electron that might trap itself beside it wasn't sought.", "The remaining notes are on the crystal's structure and ground state.", "The gap in r²SCAN is typically 20 to 30% too narrow, by our tests."], "caution": "Some of these results are doubtful; see the notes after them.", "values": {"stable_charges": null, "transition_levels": null}, "structure": {"cell": {"a": 8.501, "b": 8.502, "c": 9.49, "alpha": 110.88, "beta": 108.04, "gamma": 104.81}, "sites": [["Hf", "2i", 0.1248, 0.1172, 0.284], ["Hf", "2i", 0.1249, 0.6171, 0.784], ["Hf", "2i", 0.1667, 0.4087, 0.0337], ["Hf", "2i", 0.166, 0.9085, 0.5341], ["Hf", "2i", 0.3331, 0.091, 0.9659], ["Hf", "2i", 0.3327, 0.59, 0.4655], ["Hf", "2i", 0.375, 0.3833, 0.7161], ["Zr", "2i", 0.3758, 0.8832, 0.2169], ["O", "2i", 0.0886, 0.1317, 0.887], ["O", "2i", 0.0887, 0.6315, 0.387], ["O", "2i", 0.1094, 0.6458, 0.0139], ["O", "2i", 0.1103, 0.1475, 0.5154], ["O", "2i", 0.1317, 0.345, 0.2349], ["O", "2i", 0.1318, 0.8452, 0.7348], ["O", "2i", 0.2442, 0.9525, 0.3635], ["O", "2i", 0.2447, 0.4518, 0.8629], ["O", "2i", 0.2551, 0.0494, 0.1371], ["O", "2i", 0.2552, 0.5479, 0.637], ["O", "2i", 0.3667, 0.1546, 0.7648], ["O", "2i", 0.3678, 0.6529, 0.2649], ["O", "2i", 0.3896, 0.3528, 0.4847], ["O", "2i", 0.3895, 0.8528, 0.9837], ["O", "2i", 0.4098, 0.8668, 0.612], ["O", "2i", 0.4113, 0.368, 0.1122]], "relaxed_in": "r²SCAN", "starting_structure": "an ordered model of a disordered alloy, made by putting other elements into a structure from the Materials Project or the Crystallography Open Database and relaxing it with the learned potential PET-OMat"}, "ground_state": {"method": "r²SCAN", "program": "our DFT code", "energy_above_hull_meV_per_atom": 0, "magnetic_order": "none"}, "notes_on_the_results": {"notes": ["Charges from +2 to −2 were calculated, in a supercell of 96 atoms whose images lie 10.2 Å apart. There, at one mean-value k-point, away from Γ, VASP relaxed 18 defect structures with PBEsol, and then, with r²SCAN, the best at each charge that the defect held. A relaxation stops, often at its first step in the second functional, once it is predicted to gain under 4 meV more in the first or 8 meV in the second, and that gain is counted. One that runs out of steps may have up to 50 meV left. The size correction (after Kumagai and Oba) uses a static permittivity of 15 to 20 by axis. Of three sites it is on the one that is lowest at a charge of 0, by 0.00 and 0.00 eV in PBEsol. Its other charges were started only there, and on another site its levels may differ. Of the seven sites that Hf has, only three were calculated.", "VASP then ran HSE06 on three of the defect's structures and on the perfect cell, with the atoms held. Those are the states that were stable in r²SCAN or might become so, with any other spin that lay lowest in PBEsol but that neither of the two could hold, and the hybrid hasn't tested any other charge. The valence-band top is the perfect cell's highest level, moved by r²SCAN's step from its k-point to the true top, and the gap of 5.6 eV is HSE06's by our DFT code. These values leave out spin–orbit coupling, which hardly changes the ground state's gap.", "Its levels in HSE06 aren't settled, since the study in r²SCAN, with self-interaction taken out, traps a hole on it, and the hybrid binds it less than that study does, and by under 0.6 eV if at all, on a structure from that study.", "Counting from the valence-band top, the study from r²SCAN's energies, in the same gap, has (+1/0) at 0.38 eV. That study's energy at a charge of +1 isn't plain r²SCAN's, whose self-interaction tends to spread a carrier. The trapped hole's energy is taken from its orbital, as calculated in the same structure without that carrier. Not all of that study's levels are settled.", "These further numbers aren't settled. By HSE06's own states, at +2, +1 and 0, the metastable (+1/0) lies 0.11 eV above the valence-band top, and (+2/0) lies 0.23 eV above the valence-band top."]}, "run_times": {"this_property": ["Our DFT code, r²SCAN single point (48 atoms, 3×3×3 k-mesh): 46 s on 4 vCPUs (Intel Xeon 6975P-C).", "Our DFT code, HSE06 single point with band energies (48 atoms, 12 k-points, bands at 3 k-points): 4.9 min on 32 vCPUs (AMD EPYC).", "Our DFT code, r²SCAN single point with band energies (48 atoms, 36 k-points, bands at 4 k-points): 65 s on 4 vCPUs (Intel Xeon 6975P-C).", "Our DFT code, r²SCAN DFPT Γ-point phonons, permittivity and Born charges with their ground state (48 atoms, 3×3×3 k-mesh, further k-points of its own for the field's response): 13 s on one H100 GPU.", "pydefect, finite-size charge corrections, 22 runs: 2 to 4 s each on 4 vCPUs, summing to 56 s.", "Its runs, timed or not, include those on the perfect crystal, and the semilocal search for the defect's structures."]}}